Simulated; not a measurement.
{"formula": "Y3Co2Si7", "space_group": "Cmmm", "property": "Bader charges", "method": {"name": "r²SCAN, with Bader's analysis of the density", "program": "our DFT code", "known_error": "In our tests on over 100 crystals, our DFT code's and VASP's mean charges of an element differed by 0.01 e in the median, and by about 0.3 e at most, in perchlorates, where our DFT code's match a calculation with all the electrons."}, "notes": ["Sites are numbered by element in the order of the structure's list, and are given only where an element's atoms differ by 0.05 e or more.", "A Bader charge is not an oxidation state: in a salt it's usually smaller, and in an alloy it also counts how the atoms share the space.", "Our own script averages the atoms' charges, and gives any maximum of the density on a bond between two like atoms of a non-metal or metalloid to those atoms.", "Electrons between the atoms, as in an electride, count as an atom's unless the density has a maximum there.", "The remaining notes are on the crystal's structure and ground state.", "r²SCAN puts the magnetic metals Cr, Fe and Co too low in energy beside many of their compounds, so one that has been made can seem unstable, most of all where that element is among its competing phases."], "values": {"mean_charges_e": {"Y": 1.62, "Co": -1.11, "Si": -0.38}, "charges_of_unlike_sites_e": {"Y1": 1.55, "Y2": 1.66, "Si1": -0.63, "Si2": -0.86, "Si3": -0.04, "Si4": -0.11}, "mean_basin_volumes_Å3": {"Y": 14.3, "Co": 14.9, "Si": 17.8}}, "structure": {"cell": {"a": 3.986, "b": 24.469, "c": 4.05}, "sites": [["Y", "2a", 0, 0, 0], ["Y", "4j", 0, 0.3155, 0.5], ["Co", "4i", 0, 0.1284, 0], ["Si", "2c", 0.5, 0, 0.5], ["Si", "4i", 0, 0.221, 0], ["Si", "4i", 0, 0.4106, 0], ["Si", "4j", 0, 0.0894, 0.5]], "relaxed_in": "r²SCAN", "starting_structure": "a calculated one from the Alexandria database"}, "ground_state": {"method": "r²SCAN", "program": "our DFT code", "energy_above_hull_meV_per_atom": 47, "magnetic_order": "none"}, "run_times": {"this_property": ["Our DFT code, r²SCAN single point with Bader charges (12 atoms, 560 k-points): 16 s on 16 vCPUs (AMD EPYC)."]}}